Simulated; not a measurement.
{"material": "amorphous Ga₂O₃ on AlGaAs₂", "family": "amorphous insulators on silicon, germanium and other cubic channels", "design": {"channel": "AlGaAs2", "host": "Ga", "guest": null, "share": 0.2, "nitrogen": 0}, "what": "one periodic stack of amorphous Ga₂O₃ and AlGaAs₂(001), with two interfaces", "formula": "Al24Ga86As40O105", "method": "A stack is periodic, with two abrupt interfaces on AlGaAs₂(001), and has no native oxide, interlayer, hydrogen or fixed charge. Both of the channel's faces end in Al and Ga. The insulator has just enough extra anions to take the electrons of the faces' cut bonds. The channel is an unstrained, ordered cell of eight atoms, and not a random alloy. The insulator was melted and quenched between the faces by the learned potential PET-MAD, with every mass set to 25 u, under restraints that keep the channel whole, its back bonds free of anions, the anions apart and the film unpolarised. Then r²SCAN relaxed it for up to about eight steps at one k-point, with the channel's inner planes held, and lined up the two sides by the potentials at their atoms. The insulator's edges are medians over 6 cells of the glass alone, which PET-MAD quenched and r²SCAN relaxed. They are from PBE0 with 1/ε∞ of exact exchange, in one snapshot of PET-MAD's zero-point and 300 K vibrations. The channel's edges are HSE06's at r²SCAN's lattice, with the valence edge raised as spin–orbit coupling raises r²SCAN's. The code is our DFT code, but for the channel's lattice and spin–orbit shift and the glass's ε∞, which are VASP's.", "check_against_measurements": {"summary": "This method failed its check, against internal photoemission from one group on 12 channels and photoemission from seven groups on silicon. Between channels, a change in the insulator's conduction edge over the channel's valence edge was 0.68 eV off (root mean square), where 0.5 was allowed and predicting no change gives 0.70. A change of insulator was 0.69 eV off for electrons, against 0.64, and 0.87 for holes, against 0.92. Without silica, both were about twice as far off as predicting no change. Against internal photoemission, the conduction edges of insulators other than silica lay 0.5 eV too low on silicon, on average, and 0.5 eV too high on germanium. Barriers for holes were 0.7 eV too high on average, and Al₂O₃'s and HfO₂'s on silicon 0.9 to 2.3 eV too high. Nine of the alloy channels weren't compared, SiGe among them. The channel's gap, which the barrier for electrons subtracts, is unchecked, as are the density, the permittivity and the bonds.", "properties": {}}, "caveats": ["The potential feels no long-range field, and it sets where the ions near the interface end up, and so the interface's dipole. Melting eight pairs again in r²SCAN moved their mean barriers by up to 0.7 eV, and the standard errors leave that out.", "A stack has a gap if r²SCAN gives it over 0.3 eV at its one k-point. The others are averaged in, and the mean is unsound if they are the majority.", "By our own rule, a cell is partly crystallised if its cations' strongest Bragg peak is over half a perfect crystal's. Glassy ones have 0.15 to 0.4 of it, and some lie between.", "The hybrid's gaps of these glasses can miss those of real films by about 2 eV either way. Silica's is 9.9 eV against a measured 8.9 (Afanas'ev and Stesmans, 2000)."], "this_stack": {"electron_barrier_ev": -0.558, "hole_barrier_ev": 3.508, "r2scan_gap_at_one_k_point_ev": 0.963}, "mean_of_all_stacks": {"electron_barrier_ev": -0.785, "hole_barrier_ev": 3.735, "percent_with_a_gap": 80.0}, "partly_crystallised": false, "strongest_bragg_peak_of_the_cations": 0.214, "mean_atom_of_the_channel_faces": {"bonds_to_insulator_anions": 2.062, "bonds_to_insulator_cations": 0.25, "bonds_along_the_face": 0.0, "share_with_under_four_bonds": 0.125}, "largest_force_left_ev_angstrom": 0.111, "quench_ps": 13.8, "structure_from_learned_potential": {"lattice_angstrom": [[11.347, 0.0, 0.0], [0.0, 11.347, 0.0], [0.0, 0.0, 32.963]], "sites_fractional": [["Al", 0.025, 0.0554, 0.4547], ["Ga", 0.2536, 0.2328, 0.4306], ["Al", 0.0403, 0.491, 0.4386], ["Ga", 0.2248, 0.7242, 0.4193], ["Al", 0.534, 0.0059, 0.4279], ["Ga", 0.7261, 0.2283, 0.4346], ["Al", 0.5403, 0.5063, 0.4349], ["Ga", 0.7414, 0.729, 0.419], ["As", 0.1286, 0.3629, 0.3876], ["As", 0.3848, 0.1164, 0.3877], ["As", 0.1115, 0.8838, 0.3903], ["As", 0.3844, 0.61, 0.3894], ["As", 0.6263, 0.368, 0.3869], ["As", 0.8817, 0.1211, 0.3954], ["As", 0.6277, 0.8711, 0.3813], ["As", 0.891, 0.6053, 0.3899], ["Al", 0.9938, 0.2451, 0.3464], ["Ga", 0.2457, 0.9927, 0.346], ["Al", 0.0016, 0.7511, 0.3462], ["Ga", 0.2519, 0.4952, 0.3451], ["Al", 0.4982, 0.2494, 0.3442], ["Ga", 0.7599, 0.0044, 0.3452], ["Al", 0.4938, 0.7442, 0.3436], ["Ga", 0.7537, 0.4959, 0.3453], ["As", 0.1246, 0.125, 0.3012], ["As", 0.3754, 0.375, 0.3012], ["As", 0.1246, 0.625, 0.3012], ["As", 0.3754, 0.875, 0.3012], ["As", 0.6246, 0.125, 0.3012], ["As", 0.8754, 0.375, 0.3012], ["As", 0.6246, 0.625, 0.3012], ["As", 0.8754, 0.875, 0.3012], ["Al", 0.0, 0.0, 0.2582], ["Ga", 0.25, 0.25, 0.2582], ["Al", 0.0, 0.5, 0.2582], ["Ga", 0.25, 0.75, 0.2582], ["Al", 0.5, 0.0, 0.2582], ["Ga", 0.75, 0.25, 0.2582], ["Al", 0.5, 0.5, 0.2582], ["Ga", 0.75, 0.75, 0.2582], ["As", 0.1246, 0.375, 0.2152], ["As", 0.3754, 0.125, 0.2152], ["As", 0.1246, 0.875, 0.2152], ["As", 0.3754, 0.625, 0.2152], ["As", 0.6246, 0.375, 0.2152], ["As", 0.8754, 0.125, 0.2152], ["As", 0.6246, 0.875, 0.2152], ["As", 0.8754, 0.625, 0.2152], ["Al", 0.0, 0.25, 0.1721], ["Ga", 0.25, 0.0, 0.1721], ["Al", 0.0, 0.75, 0.1721], ["Ga", 0.25, 0.5, 0.1721], ["Al", 0.5, 0.25, 0.1721], ["Ga", 0.75, 0.0, 0.1721], ["Al", 0.5, 0.75, 0.1721], ["Ga", 0.75, 0.5, 0.1721], ["As", 0.1246, 0.125, 0.1291], ["As", 0.3754, 0.375, 0.1291], ["As", 0.1246, 0.625, 0.1291], ["As", 0.3754, 0.875, 0.1291], ["As", 0.6246, 0.125, 0.1291], ["As", 0.8754, 0.375, 0.1291], ["As", 0.6246, 0.625, 0.1291], ["As", 0.8754, 0.875, 0.1291], ["Al", 0.0069, 0.9949, 0.0876], ["Ga", 0.2505, 0.2526, 0.0837], ["Al", 0.9961, 0.5014, 0.0859], ["Ga", 0.2535, 0.7518, 0.0843], ["Al", 0.4955, 0.0049, 0.0834], ["Ga", 0.7458, 0.2533, 0.087], ["Al", 0.4935, 0.5039, 0.0874], ["Ga", 0.75, 0.747, 0.0851], ["As", 0.1116, 0.3732, 0.0408], ["As", 0.3818, 0.1398, 0.0375], ["As", 0.1232, 0.8772, 0.0408], ["As", 0.3908, 0.6371, 0.0427], ["As", 0.6129, 0.3732, 0.0465], ["As", 0.8837, 0.1291, 0.0478], ["As", 0.6167, 0.8682, 0.0413], ["As", 0.8767, 0.6243, 0.0409], ["Al", 0.9991, 0.2298, 0.9954], ["Ga", 0.225, 0.0354, 0.0025], ["Al", 0.0019, 0.7456, 0.9948], ["Ga", 0.2263, 0.5379, 0.0161], ["Al", 0.5028, 0.2774, 0.9898], ["Ga", 0.7883, 0.9636, 0.0182], ["Al", 0.5476, 0.7586, 0.9787], ["Ga", 0.7214, 0.5105, 0.0064], ["O", 0.7906, 0.7184, 0.5381], ["O", 0.4047, 0.171, 0.8273], ["O", 0.5221, 0.7541, 0.5227], ["O", 0.5502, 0.5485, 0.8965], ["O", 0.7638, 0.8007, 0.4687], ["O", 0.6478, 0.0337, 0.8401], ["Ga", 0.0092, 0.2084, 0.834], ["Ga", 0.6826, 0.6031, 0.9267], ["Ga", 0.1379, 0.2437, 0.7517], ["Ga", 0.1361, 0.1311, 0.6694], ["O", 0.7706, 0.3208, 0.479], ["O", 0.134, 0.803, 0.6041], ["O", 0.6337, 0.557, 0.8091], ["Ga", 0.2195, 0.8893, 0.5647], ["Ga", 0.2799, 0.2661, 0.8472], ["O", 0.905, 0.0794, 0.844], ["Ga", 0.9144, 0.8814, 0.9295], ["O", 0.0068, 0.7009, 0.5208], ["Ga", 0.476, 0.0252, 0.6003], ["Ga", 0.1613, 0.8383, 0.8544], ["Ga", 0.8865, 0.8276, 0.5061], ["Ga", 0.7939, 0.5966, 0.7928], ["Ga", 0.9784, 0.7637, 0.614], ["O", 0.1857, 0.4978, 0.8107], ["Ga", 0.879, 0.1428, 0.707], ["O", 0.7216, 0.7816, 0.6838], ["O", 0.7449, 0.4536, 0.9522], ["Ga", 0.7369, 0.2935, 0.9432], ["O", 0.7288, 0.2598, 0.6299], ["O", 0.8124, 0.8681, 0.797], ["O", 0.5702, 0.4072, 0.637], ["O", 0.7569, 0.6878, 0.7489], ["O", 0.2285, 0.795, 0.9036], ["Ga", 0.5433, 0.6334, 0.8475], ["O", 0.3877, 0.3926, 0.5555], ["Ga", 0.3984, 0.7293, 0.7094], ["Ga", 0.2309, 0.8642, 0.6464], ["O", 0.7852, 0.455, 0.7659], ["O", 0.2979, 0.3433, 0.4711], ["Ga", 0.7192, 0.9194, 0.5847], ["O", 0.6445, 0.2626, 0.7969], ["O", 0.616, 0.9818, 0.6297], ["Ga", 0.1809, 0.3768, 0.5086], ["O", 0.0335, 0.6477, 0.7449], ["Ga", 0.3873, 0.8308, 0.5032], ["O", 0.9368, 0.613, 0.6007], ["Ga", 0.1962, 0.4096, 0.6637], ["O", 0.0927, 0.592, 0.8847], ["O", 0.1182, 0.0206, 0.5509], ["O", 0.6321, 0.7746, 0.6016], ["O", 0.8798, 0.8709, 0.9856], ["O", 0.4426, 0.1894, 0.6036], ["Ga", 0.166, 0.6772, 0.5042], ["Ga", 0.363, 0.0446, 0.8612], ["Ga", 0.7738, 0.8491, 0.734], ["O", 0.8298, 0.9529, 0.5427], ["O", 0.2502, 0.9975, 0.9484], ["O", 0.349, 0.4647, 0.6814], ["O", 0.2769, 0.161, 0.8909], ["O", 0.1275, 0.6126, 0.4502], ["Ga", 0.5932, 0.8313, 0.6543], ["Ga", 0.6541, 0.9043, 0.8063], ["O", 0.3489, 0.6098, 0.7475], ["O", 0.8449, 0.4443, 0.5374], ["O", 0.9543, 0.127, 0.6573], ["O", 0.6131, 0.4695, 0.7151], ["O", 0.4594, 0.1094, 0.7415], ["O", 0.5968, 0.7934, 0.8434], ["O", 0.9981, 0.0206, 0.9226], ["O", 0.4233, 0.3774, 0.962], ["O", 0.2483, 0.747, 0.6846], ["Ga", 0.2949, 0.287, 0.5918], ["Ga", 0.9085, 0.3028, 0.5106], ["O", 0.7912, 0.9151, 0.8931], ["O", 0.6202, 0.7836, 0.9318], ["Ga", 0.4156, 0.4625, 0.9168], ["O", 0.0323, 0.3983, 0.4838], ["O", 0.3842, 0.643, 0.8378], ["O", 0.2006, 0.2481, 0.5447], ["O", 0.8683, 0.9764, 0.7125], ["Ga", 0.6128, 0.4298, 0.7711], ["O", 0.2375, 0.9691, 0.8402], ["O", 0.1725, 0.1183, 0.722], ["Ga", 0.9094, 0.1514, 0.9072], ["O", 0.4051, 0.8051, 0.9724], ["O", 0.581, 0.0074, 0.5553], ["Ga", 0.1617, 0.6639, 0.93], ["Ga", 0.8962, 0.5961, 0.5459], ["O", 0.2403, 0.44, 0.6093], ["Ga", 0.6798, 0.4143, 0.5172], ["O", 0.6189, 0.112, 0.4566], ["Ga", 0.7381, 0.1767, 0.8376], ["O", 0.9968, 0.8217, 0.8632], ["Ga", 0.2495, 0.5418, 0.8597], ["O", 0.1313, 0.6375, 0.9853], ["O", 0.6225, 0.6208, 0.981], ["Ga", 0.3476, 0.879, 0.9297], ["O", 0.4831, 0.9369, 0.4717], ["O", 0.9315, 0.6086, 0.8207], ["O", 0.7964, 0.6425, 0.8911], ["O", 0.049, 0.2221, 0.8887], ["O", 0.2761, 0.7409, 0.5443], ["Ga", 0.7001, 0.3715, 0.6751], ["O", 0.2006, 0.528, 0.5286], ["O", 0.46, 0.8758, 0.6858], ["O", 0.6054, 0.2938, 0.5447], ["Ga", 0.5343, 0.0622, 0.5059], ["Ga", 0.0997, 0.6751, 0.6974], ["O", 0.3357, 0.9347, 0.6103], ["O", 0.7934, 0.5136, 0.6698], ["O", 0.3404, 0.4011, 0.8681], ["O", 0.1749, 0.1146, 0.463], ["Ga", 0.6638, 0.6953, 0.4998], ["O", 0.7639, 0.2152, 0.8928], ["O", 0.0864, 0.5358, 0.6685], ["O", 0.4296, 0.6054, 0.6007], ["O", 0.9916, 0.7719, 0.6711], ["Ga", 0.6946, 0.6183, 0.7007], ["O", 0.2948, 0.5704, 0.9163], ["Ga", 0.3079, 0.5364, 0.5705], ["O", 0.525, 0.6573, 0.678], ["Ga", 0.8393, 0.309, 0.765], ["O", 0.4019, 0.8247, 0.7595], ["Ga", 0.9401, 0.5056, 0.6442], ["O", 0.3275, 0.9659, 0.5302], ["O", 0.5386, 0.419, 0.4788], ["O", 0.9756, 0.3552, 0.6352], ["O", 0.6187, 0.2117, 0.9652], ["O", 0.7631, 0.256, 0.7149], ["O", 0.9994, 0.7456, 0.94], ["O", 0.9581, 0.1566, 0.49], ["O", 0.4524, 0.3696, 0.7696], ["Ga", 0.3284, 0.7127, 0.7914], ["Ga", 0.9602, 0.0558, 0.5365], ["Ga", 0.0805, 0.6074, 0.7939], ["O", 0.4589, 0.9512, 0.894], ["Ga", 0.4668, 0.5243, 0.6501], ["O", 0.1522, 0.2398, 0.8094], ["Ga", 0.2408, 0.1027, 0.5166], ["O", 0.1239, 0.1573, 0.9774], ["Ga", 0.4774, 0.9562, 0.7348], ["Ga", 0.6211, 0.89, 0.8902], ["O", 0.1178, 0.9738, 0.6594], ["Ga", 0.4387, 0.3243, 0.5079], ["Ga", 0.1492, 0.11, 0.922], ["Ga", 0.3396, 0.4487, 0.7382], ["O", 0.8685, 0.2812, 0.8195], ["O", 0.409, 0.1653, 0.5071], ["Ga", 0.9462, 0.6552, 0.8754], ["O", 0.631, 0.9212, 0.7521], ["O", 0.1773, 0.7401, 0.8099], ["O", 0.9699, 0.2253, 0.7466], ["O", 0.2127, 0.2475, 0.6428], ["Ga", 0.8874, 0.2385, 0.6151], ["O", 0.9925, 0.934, 0.4853], ["O", 0.6301, 0.5613, 0.5368], ["O", 0.9098, 0.2015, 0.5619], ["O", 0.6339, 0.6238, 0.4484], ["Ga", 0.881, 0.9204, 0.8434], ["Ga", 0.9537, 0.9384, 0.6649], ["O", 0.2714, 0.7709, 0.4703], ["Ga", 0.5517, 0.6679, 0.5702], ["O", 0.1958, 0.3764, 0.7268], ["Ga", 0.5837, 0.2843, 0.5991], ["Ga", 0.4925, 0.2078, 0.7818], ["O", 0.8917, 0.2402, 0.9574], ["O", 0.8749, 0.8932, 0.6172]]}, "structure_after_r2scan": {"lattice_angstrom": [[11.347, 0.0, 0.0], [0.0, 11.347, 0.0], [0.0, 0.0, 32.963]], "sites_fractional": [["Al", 0.0197, 0.0643, 0.4551], ["Ga", 0.2508, 0.2372, 0.4304], ["Al", 0.0339, 0.4958, 0.4368], ["Ga", 0.2232, 0.7262, 0.4196], ["Al", 0.5331, 0.0142, 0.4264], ["Ga", 0.7242, 0.236, 0.4344], ["Al", 0.5363, 0.5102, 0.4344], ["Ga", 0.7383, 0.7327, 0.4184], ["As", 0.1271, 0.3653, 0.3873], ["As", 0.3814, 0.1209, 0.3875], ["As", 0.1118, 0.8857, 0.3908], ["As", 0.382, 0.6129, 0.3898], ["As", 0.6247, 0.3716, 0.3868], ["As", 0.8793, 0.1258, 0.396], ["As", 0.6257, 0.8745, 0.3811], ["As", 0.8874, 0.6087, 0.3898], ["Al", 0.9939, 0.2459, 0.346], ["Ga", 0.2453, 0.9933, 0.3456], ["Al", 0.0024, 0.7524, 0.3461], ["Ga", 0.2518, 0.4959, 0.3449], ["Al", 0.4985, 0.2506, 0.3439], ["Ga", 0.7603, 0.0058, 0.345], ["Al", 0.4935, 0.7448, 0.3435], ["Ga", 0.7527, 0.4967, 0.3448], ["As", 0.1246, 0.125, 0.3012], ["As", 0.3754, 0.375, 0.3012], ["As", 0.1246, 0.625, 0.3012], ["As", 0.3754, 0.875, 0.3012], ["As", 0.6246, 0.125, 0.3012], ["As", 0.8754, 0.375, 0.3012], ["As", 0.6246, 0.625, 0.3012], ["As", 0.8754, 0.875, 0.3012], ["Al", 0.0, 0.0, 0.2582], ["Ga", 0.25, 0.25, 0.2582], ["Al", 0.0, 0.5, 0.2582], ["Ga", 0.25, 0.75, 0.2582], ["Al", 0.5, 0.0, 0.2582], ["Ga", 0.75, 0.25, 0.2582], ["Al", 0.5, 0.5, 0.2582], ["Ga", 0.75, 0.75, 0.2582], ["As", 0.1246, 0.375, 0.2152], ["As", 0.3754, 0.125, 0.2152], ["As", 0.1246, 0.875, 0.2152], ["As", 0.3754, 0.625, 0.2152], ["As", 0.6246, 0.375, 0.2152], ["As", 0.8754, 0.125, 0.2152], ["As", 0.6246, 0.875, 0.2152], ["As", 0.8754, 0.625, 0.2152], ["Al", 0.0, 0.25, 0.1721], ["Ga", 0.25, 0.0, 0.1721], ["Al", 0.0, 0.75, 0.1721], ["Ga", 0.25, 0.5, 0.1721], ["Al", 0.5, 0.25, 0.1721], ["Ga", 0.75, 0.0, 0.1721], ["Al", 0.5, 0.75, 0.1721], ["Ga", 0.75, 0.5, 0.1721], ["As", 0.1246, 0.125, 0.1291], ["As", 0.3754, 0.375, 0.1291], ["As", 0.1246, 0.625, 0.1291], ["As", 0.3754, 0.875, 0.1291], ["As", 0.6246, 0.125, 0.1291], ["As", 0.8754, 0.375, 0.1291], ["As", 0.6246, 0.625, 0.1291], ["As", 0.8754, 0.875, 0.1291], ["Al", 0.004, 0.9976, 0.087], ["Ga", 0.2494, 0.2549, 0.084], ["Al", 0.9932, 0.5048, 0.0859], ["Ga", 0.2501, 0.7556, 0.0842], ["Al", 0.4932, 0.0077, 0.0834], ["Ga", 0.7431, 0.2562, 0.0873], ["Al", 0.4901, 0.5072, 0.0867], ["Ga", 0.7488, 0.7496, 0.0855], ["As", 0.111, 0.3786, 0.0408], ["As", 0.3803, 0.1444, 0.0364], ["As", 0.1203, 0.8809, 0.0392], ["As", 0.3878, 0.6427, 0.0413], ["As", 0.6109, 0.3762, 0.0455], ["As", 0.8813, 0.1346, 0.0474], ["As", 0.6155, 0.8717, 0.0416], ["As", 0.8741, 0.6294, 0.04], ["Al", 0.9982, 0.2382, 0.9964], ["Ga", 0.2213, 0.042, 0.0019], ["Al", 0.9952, 0.7518, 0.9927], ["Ga", 0.2205, 0.546, 0.0155], ["Al", 0.5034, 0.2804, 0.9887], ["Ga", 0.7843, 0.9712, 0.0177], ["Al", 0.5434, 0.7653, 0.9795], ["Ga", 0.7172, 0.5177, 0.0064], ["O", 0.7833, 0.7288, 0.5378], ["O", 0.3991, 0.1867, 0.8263], ["O", 0.5159, 0.7621, 0.5215], ["O", 0.5465, 0.5631, 0.8952], ["O", 0.7585, 0.8077, 0.4677], ["O", 0.6424, 0.062, 0.8369], ["Ga", 0.0041, 0.225, 0.8341], ["Ga", 0.6796, 0.6109, 0.9266], ["Ga", 0.1286, 0.2653, 0.7515], ["Ga", 0.1268, 0.1542, 0.6684], ["O", 0.7637, 0.3274, 0.4796], ["O", 0.1239, 0.8205, 0.6048], ["O", 0.6279, 0.5811, 0.8082], ["Ga", 0.2122, 0.8915, 0.5637], ["Ga", 0.2751, 0.2812, 0.8466], ["O", 0.9023, 0.0957, 0.8419], ["Ga", 0.9099, 0.8949, 0.929], ["O", 0.9986, 0.7089, 0.5191], ["Ga", 0.469, 0.0414, 0.6001], ["Ga", 0.1566, 0.8568, 0.8556], ["Ga", 0.879, 0.8372, 0.5055], ["Ga", 0.7904, 0.6178, 0.7934], ["Ga", 0.9677, 0.7821, 0.6143], ["O", 0.1859, 0.5219, 0.8084], ["Ga", 0.8701, 0.1633, 0.7071], ["O", 0.7132, 0.8004, 0.6838], ["O", 0.7414, 0.4627, 0.9516], ["Ga", 0.7353, 0.3026, 0.9443], ["O", 0.7198, 0.2777, 0.6299], ["O", 0.807, 0.8885, 0.7966], ["O", 0.5593, 0.423, 0.6381], ["O", 0.7562, 0.7067, 0.7485], ["O", 0.2261, 0.8047, 0.9034], ["Ga", 0.5393, 0.6536, 0.8477], ["O", 0.3771, 0.4105, 0.5549], ["Ga", 0.3901, 0.7512, 0.709], ["Ga", 0.2222, 0.8862, 0.6458], ["O", 0.7812, 0.4767, 0.7663], ["O", 0.2928, 0.3487, 0.471], ["Ga", 0.7098, 0.9338, 0.5837], ["O", 0.6408, 0.2877, 0.796], ["O", 0.6083, 0.9963, 0.6289], ["Ga", 0.1724, 0.3818, 0.5072], ["O", 0.0307, 0.6695, 0.7451], ["Ga", 0.388, 0.8408, 0.4995], ["O", 0.9285, 0.6313, 0.6006], ["Ga", 0.1909, 0.4331, 0.6633], ["O", 0.0919, 0.6061, 0.8831], ["O", 0.1119, 0.0281, 0.5509], ["O", 0.6257, 0.7889, 0.6009], ["O", 0.877, 0.8798, 0.9845], ["O", 0.4344, 0.2046, 0.6039], ["Ga", 0.1564, 0.6777, 0.5033], ["Ga", 0.3629, 0.064, 0.8629], ["Ga", 0.7668, 0.8683, 0.734], ["O", 0.8213, 0.964, 0.5419], ["O", 0.2481, 0.0089, 0.947], ["O", 0.3409, 0.4881, 0.682], ["O", 0.276, 0.1813, 0.8916], ["O", 0.1225, 0.6165, 0.4487], ["Ga", 0.5841, 0.8457, 0.6537], ["Ga", 0.65, 0.927, 0.8069], ["O", 0.3441, 0.632, 0.7475], ["O", 0.8398, 0.4551, 0.537], ["O", 0.9447, 0.1474, 0.6571], ["O", 0.6081, 0.4924, 0.7154], ["O", 0.4586, 0.1301, 0.7413], ["O", 0.5927, 0.8139, 0.8435], ["O", 0.9941, 0.0333, 0.9214], ["O", 0.4309, 0.3801, 0.9581], ["O", 0.2403, 0.768, 0.6837], ["Ga", 0.2851, 0.3102, 0.5909], ["Ga", 0.9024, 0.3123, 0.5104], ["O", 0.7852, 0.9299, 0.8922], ["O", 0.6176, 0.7925, 0.9326], ["Ga", 0.4149, 0.4716, 0.915], ["O", 0.0247, 0.4027, 0.4817], ["O", 0.3803, 0.6639, 0.8375], ["O", 0.1936, 0.2572, 0.5449], ["O", 0.8589, 0.997, 0.7119], ["Ga", 0.6071, 0.4526, 0.7713], ["O", 0.2333, 0.9894, 0.8439], ["O", 0.162, 0.1409, 0.7211], ["Ga", 0.9086, 0.1673, 0.9082], ["O", 0.4022, 0.8143, 0.9715], ["O", 0.5712, 0.0172, 0.5546], ["Ga", 0.1622, 0.6717, 0.9294], ["Ga", 0.8894, 0.6071, 0.5458], ["O", 0.2333, 0.4644, 0.609], ["Ga", 0.6727, 0.4226, 0.5169], ["O", 0.6152, 0.1209, 0.456], ["Ga", 0.7363, 0.1974, 0.8378], ["O", 0.9924, 0.8387, 0.8632], ["Ga", 0.2496, 0.5577, 0.8583], ["O", 0.1254, 0.6448, 0.9835], ["O", 0.6195, 0.6283, 0.9807], ["Ga", 0.3451, 0.89, 0.9293], ["O", 0.4799, 0.9485, 0.4705], ["O", 0.9281, 0.6298, 0.8213], ["O", 0.7904, 0.6511, 0.8897], ["O", 0.0468, 0.2359, 0.8884], ["O", 0.2624, 0.7307, 0.5479], ["Ga", 0.6909, 0.3914, 0.675], ["O", 0.185, 0.5303, 0.5277], ["O", 0.4531, 0.897, 0.6855], ["O", 0.5959, 0.3057, 0.5457], ["Ga", 0.5308, 0.0749, 0.5048], ["Ga", 0.0923, 0.6962, 0.6972], ["O", 0.3291, 0.9481, 0.6087], ["O", 0.7851, 0.5325, 0.6688], ["O", 0.3406, 0.4169, 0.865], ["O", 0.1698, 0.1213, 0.4633], ["Ga", 0.6586, 0.7025, 0.4989], ["O", 0.7637, 0.2302, 0.8929], ["O", 0.0773, 0.5556, 0.6686], ["O", 0.4263, 0.6189, 0.5999], ["O", 0.9831, 0.7929, 0.6713], ["Ga", 0.6912, 0.638, 0.701], ["O", 0.2939, 0.5789, 0.9154], ["Ga", 0.2935, 0.5648, 0.5692], ["O", 0.5162, 0.6789, 0.6771], ["Ga", 0.8296, 0.329, 0.7654], ["O", 0.3917, 0.8477, 0.7589], ["Ga", 0.9323, 0.524, 0.6438], ["O", 0.3137, 0.9629, 0.5272], ["O", 0.5329, 0.4241, 0.4787], ["O", 0.9647, 0.3744, 0.6331], ["O", 0.6217, 0.2126, 0.9655], ["O", 0.7553, 0.2777, 0.7146], ["O", 0.9899, 0.7529, 0.9373], ["O", 0.9524, 0.1651, 0.4904], ["O", 0.4467, 0.3902, 0.7688], ["Ga", 0.3227, 0.7344, 0.7914], ["Ga", 0.9538, 0.0653, 0.5367], ["Ga", 0.0758, 0.6315, 0.7946], ["O", 0.4583, 0.9664, 0.8945], ["Ga", 0.4582, 0.5442, 0.6497], ["O", 0.1461, 0.259, 0.8091], ["Ga", 0.2337, 0.1091, 0.5172], ["O", 0.1214, 0.1657, 0.977], ["Ga", 0.4721, 0.9763, 0.7348], ["Ga", 0.6173, 0.8996, 0.8923], ["O", 0.11, 0.9965, 0.6585], ["Ga", 0.4304, 0.334, 0.5091], ["Ga", 0.1483, 0.123, 0.9216], ["Ga", 0.3304, 0.4708, 0.7392], ["O", 0.8641, 0.3001, 0.8196], ["O", 0.4013, 0.1723, 0.5092], ["Ga", 0.9431, 0.6709, 0.8775], ["O", 0.6234, 0.936, 0.7525], ["O", 0.1721, 0.7643, 0.8097], ["O", 0.9606, 0.2463, 0.7462], ["O", 0.2043, 0.2712, 0.6424], ["Ga", 0.8772, 0.2558, 0.6143], ["O", 0.9863, 0.9425, 0.4854], ["O", 0.6246, 0.5705, 0.5363], ["O", 0.9023, 0.2121, 0.562], ["O", 0.6315, 0.6275, 0.4479], ["Ga", 0.8782, 0.9376, 0.8431], ["Ga", 0.9457, 0.9595, 0.6645], ["O", 0.2701, 0.7675, 0.4718], ["Ga", 0.5482, 0.6789, 0.5696], ["O", 0.1879, 0.3973, 0.7268], ["Ga", 0.5733, 0.3003, 0.6001], ["Ga", 0.4893, 0.2292, 0.7818], ["O", 0.8915, 0.2527, 0.958], ["O", 0.8663, 0.9123, 0.6171]]}, "definitions": "The barrier for holes is the channel's valence edge less the insulator's, and that for electrons is the insulator's conduction edge less the channel's. By our own rule, the glass's valence edge passes over one filled level for every 20 anions, which in oxides usually puts it 0.2 to 0.7 eV under the highest, and with nitrogen can put it further. Its conduction edge passes over up to as many empty levels that are spread over fewer than ten atoms.", "run_times": ["r²SCAN and HSE06 on the channel's crystal in our DFT code (8 atoms): 41 s on 16 vCPUs (AMD EPYC).", "melt, quench and vibrations of the glass with PET-MAD, 6 runs (125 atoms): 2,142 to 2,286 s each on 4 vCPUs (AMD EPYC).", "r²SCAN relaxation of the glass in our DFT code, 6 runs (125 atoms): 135 to 645 s each on 16 vCPUs (AMD EPYC, Intel Xeon).", "levels of the glass in our DFT code, once with HSE06 and twice with dielectric-dependent PBE0, 6 runs (125 atoms): 434 to 827 s each on 16 vCPUs (AMD EPYC).", "melt and quench of the insulator on the channel with PET-MAD, 10 runs (255 atoms): 615 to 2,002 s each on 16 vCPUs (AMD EPYC, Intel Xeon).", "r²SCAN relaxation of the stack in our DFT code, 10 runs (255 atoms): 209 to 672 s each on 16 vCPUs (AMD EPYC, Intel Xeon)."]}